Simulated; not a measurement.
{"formula": "RbTl2TiBr6", "space_group": "P-1", "property": "band gap", "method": {"name": "HSE06, without phonons or spin–orbit coupling, but for the values that name the coupling", "program": "dft", "known_error": "In our tests on 44 magnetic insulators of 3d metals, HSE06 missed the measured gap, mostly an edge of absorption, by 0.7 eV on average, and was usually too wide."}, "notes": ["The least direct gap is taken within one spin.", "HSE06 can hold up moments and open a false gap in a compound that is really a metal, as many with one d electron or a mixed valence are.", "That is with the moments along c, and is only an estimate, since a magnet's band edges may be other states in the two methods.", "Coordinates of k are in the reciprocal axes of the conventional cell.", "The remaining notes are on the crystal's structure and ground state.", "r²SCAN+U+rVV10 can choose the wrong magnetic order, or give one to a crystal that really has none.", "A U can give moments to a compound with one d electron that really has none, as it does the metal SrVO₃, and VO₂, whose ions really pair.", "With a U, an order of the d orbitals can distort a crystal far more than it really does."], "caution": "The crystal's structure or ground state is in some doubt; see the notes after the results.", "structure": {"cell": {"a": 7.42, "b": 7.523, "c": 7.559, "alpha": 67.63, "beta": 67.75, "gamma": 67.7}, "sites": [["Rb", "1a", 0, 0, 0], ["Tl", "2i", 0.2678, 0.2595, 0.2707], ["Ti", "1h", 0.5, 0.5, 0.5], ["Br", "2i", 0.1755, 0.3803, 0.6784], ["Br", "2i", 0.3122, 0.8234, 0.6201], ["Br", "2i", 0.3846, 0.6815, 0.1777]], "relaxed_in": "r²SCAN+U+rVV10 (U = 1.4 eV on Ti)", "starting_structure": "a calculated one from the Alexandria database"}, "values": {"band_gap_eV": 2.37, "gap_type": "indirect", "valence_top_at": "zone-boundary point k = (0.5, 0.5, 0.5)", "conduction_bottom_at": "Γ", "least_direct_gap_eV": 2.61, "least_direct_gap_at": "zone-boundary point k = (0.5, 0.5, 0.5)", "band_gap_with_spin_orbit_eV": 2.36, "sizes_of_the_largest_moments_within_atomic_spheres_μB": {"Ti": 0.87}}, "ground_state": {"method": "r²SCAN+U+rVV10", "program": "dft", "energy_above_hull_meV_per_atom": 41, "band_gap_eV": 1.51, "band_gap_with_spin_orbit_eV": 1.5, "magnetic_order": "ferromagnetic", "kind_of_order_is_decided_in_this_method": false}, "notes_on_the_results": {"notes": ["Both edges belong to the majority spin.", "The gap with spin–orbit coupling is HSE06's, less the 0.01 eV that the coupling takes from the gap in r²SCAN+U+rVV10 on this structure.", "The remaining notes are on the crystal's structure and ground state.", "The crystal's relaxation began in space group R3 with 10 atoms in the primitive cell, and didn't keep that symmetry.", "The magnetic order is undecided, since the lowest states are too close to rank with confidence. The spins lie 7.4 Å or more apart and hardly couple, so they would be paramagnetic at all but the lowest temperatures.", "The gap depends on the order: in r²SCAN+U+rVV10 and on the same k-points, another state, with opposed spins and no net moment, has a gap that is 0.21 eV wider."]}, "run_times": {"this_property": ["HSE06 single point with band energies (10 atoms, 3×3×3 k-mesh, bands at 7 k-points, spin-polarised): 55 s on 16 vCPUs (Intel Xeon)."]}}